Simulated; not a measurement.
{"film": "amorphous In–Ga oxide (In:Ga = 2:1)", "defect": "one added H", "method": "Plane-wave PAW DFT in VASP 6.6.1, with the potentials In_d, Ga_d_GW, Zn, O and H, at 450 eV, in a periodic amorphous cell of about 72 metal atoms, made self-consistent at the one k-point (¼, ¼, ¼). Each run begins with a rough one in PBEsol, which in a charged cell gives a BRMIX warning, as it starts from neutral atoms. Every run is a single point at a structure that r²SCAN relaxed in our DFT code, in a cell that a learned potential had quenched. A defect's structure is a minimum from a search about one site. It needn't be the lowest there, nor its charge the stable one. The cell has one defect for about 100 O, and a uniform background cancels any charge. Its O are matched to the perfect film's by the least movement, which also names any vacant site, and a distance from the defect is from the nearest of that site and its H. r²SCAN and LAK are meta-GGAs, and HSE06 is a screened hybrid. A shift is a core electron's binding energy, as XPS sees it, less its element's mean in the perfect cell. An initial-state shift has no hole, and is that of the depth of r²SCAN's 1s level, for the metals too. A shift with the hole comes from the cost in total energy of taking an electron from one atom's O 1s, In 3d, Ga 2p or Zn 2p shell and out of the cell, while the valence electrons relax, without spin, and the atoms and the other core electrons are held. That cost less the 1s level's depth is set against its mean over eight O, or two atoms of that metal, drawn at random from the perfect cell, and the difference is added to the initial-state shift. A defect's cell is aligned with the perfect one on the levels of the half of the atoms that lie furthest from the defect. The atoms described are any hydroxyl's O, the nearest metal to any H on metal and, where electrons are trapped, the nearby metal or pair of metals whose spheres gain most s electrons in r²SCAN. Beside an H, those must also match the metals that hold the electrons in our DFT code. If that leaves no O or no metal, the most changed one is added, which is that within 4 Å whose 1s level the defect moves most, up or down. In, Ga and Zn count as bonded to O within 2.65, 2.35 and 2.5 Å, and to H within 2.45, 2.2 and 2.25, and H to O within 1.3.", "film's_making": "The film is modelled by 8 cubic, periodic and stoichiometric cells of 180 atoms, with no surface and no hydrogen of their own. A learned potential cooled each from a melt, at 10 K/ps from 1,900 to 700 K, at no pressure. r²SCAN relaxed the cells to zero pressure, though a cube keeps a shear stress of about 1 GPa, and aged them: it put a vacancy (neutral, and +2) or a proton at each O, or a hydride beside each metal atom, relaxed, undid that and relaxed again, and kept any form that was over 0.04 eV lower with no O–O or metal–metal bond. A wider search can still find lower ones. A sputtered or ALD film isn't made so, and its structure may differ.", "known_errors": "An initial-state shift can have the wrong sign beside a defect: in our first 450 or so defects, r²SCAN's hole added 0.4 to 1.0 eV at a hydroxyl, and took 0.3 to 1.0 eV from a metal with trapped electrons, 0.2 ± 0.1 from a hydride's metal and 0.1 ± 0.2 from an O beside a vacancy. Beside a charged defect that was alone, with no free carriers, the shifts would be roughly 0.2 eV higher for each positive charge and lower for each negative one, which can be 100% of them, and that isn't added. The few drawn atoms leave the zero of the shifts with a hole unsure by about 0.04 eV, or 8% of a shift of 0.5 eV. In five defects' cells, a cutoff of 600 eV or four k-points moved r²SCAN's shifts by at most 0.01 eV, or 2% of their mean size. Between gases, such shifts were within about 5% of those of PySCF with all electrons, though each metal had only two or three gases. No larger cell was tried, and no second code has repeated a film.", "lab_check": "Against hydroxyls' measured O 1s shifts in eight crystalline hydroxides and oxyhydroxides, r²SCAN's were 14% (0.16 eV) off on average, mostly too small, which passes our bar of 25%. LAK's and HSE06's were 12% off. In amorphous InGaZnO₄, ZnGa₂O₄ and ZnAl₂O₄, seven separations of O 1s from a metal's line, less the same in that metal's own oxide, were 92% (0.23 eV) off in r²SCAN, which misses that bar, though the sources themselves scatter by 0.1 to 0.3 eV. The shifts of metal–metal bonds in GaSe and InSe had the right sign and were 33% too small, but are too few for a test. No shift at a vacancy or a hydride was checked.", "series": "XPS shifts: added H atoms in amorphous In–Ga oxide (In:Ga = 2:1)", "cell": {"name": "cell 5, site 170", "atoms_with_no_defect": "In48 Ga24 O108", "side_Å": 13.2, "film's_density_g/cm³": 6.44}, "charge": "−1", "hydrogen_is": "a hydroxyl", "atoms_within_4_Å_of_the_defect_or_described_below,_by_their_numbers_in_this_cell,_xyz_in_Å": "H 180: 0.00 0.00 0.00; O 170: 0.83 -0.52 0.10; O 81: -1.29 1.29 -0.52; Ga 60: 1.49 -0.66 1.92; In 9: 0.30 -2.55 -0.75; O 112: 1.30 0.58 -2.36; In 14: 2.41 1.23 -0.73; O 116: 2.23 1.13 1.42; O 142: -0.27 1.36 2.57; In 0: -0.31 1.92 -2.27; O 138: -0.03 -1.55 2.63; In 27: -1.56 2.38 1.23; Ga 68: -2.33 -2.32 0.18; O 129: -2.79 -1.17 1.77; In 21: -3.12 0.63 -1.46; O 144: 1.25 3.18 -0.87; O 163: -1.79 0.40 -3.05; In 28: -1.58 -0.14 3.30; O 149: 2.25 -2.28 -1.77; O 113: 2.75 -2.00 1.43; O 95: -3.64 -1.28 -0.78", "about_this_form": ["In r²SCAN this form's highest filled level lies over the conduction edge or within 0.3 eV of it, so in a larger cell the band may take its electrons.", "Its H is bonded as at charge +1, and metals nearby trap the two further electrons. Except in Ga-rich films with no In, such forms nearly always lie over their site's form at +1 in HSE06, even with the Fermi level at the conduction edge.", "The film doesn't go back once this defect is undone, so its changes include a lasting rearrangement."], "atoms": [{"line": "O 1s of atom 170", "is": "a hydroxyl's O", "neighbours_(and_how_many_O_each_metal_has)": "Ga at 1.94 Å (5 O), In at 2.26 Å (4 O), In at 2.50 Å (6 O); H at 0.983 Å", "from_the_defect_Å": 0.98, "in_the_perfect_film": "Ga at 1.92 Å (5 O), Ga at 1.94 Å (4 O), In at 2.06 Å (5 O)", "moved_from_there_Å": 2.4, "initial-state_shift_in_r²SCAN_eV": 0.27, "of_which_the_change_from_the_perfect_film_eV": -0.01, "shift_with_the_hole_eV": {"r²SCAN": 0.8, "LAK": 0.88, "HSE06": 0.76}}, {"line": "In 3d of atom 9", "is": "a metal with a share of the trapped electrons", "neighbours": "O at 2.22, 2.26, 2.28 and 2.49 Å; nearest metal Ga at 2.80 Å", "from_the_defect_Å": 2.67, "in_the_perfect_film": "O at 2.06, 2.09, 2.13, 2.15 and 2.42 Å; nearest metal Ga at 3.07 Å", "moved_from_there_Å": 0.52, "s_electrons_gained_in_r²SCAN": 0.17, "initial-state_shift_in_r²SCAN_eV": 0.52, "of_which_the_change_from_the_perfect_film_eV": 0.14, "shift_with_the_hole_eV": {"r²SCAN": -0.09, "LAK": -0.05, "HSE06": -0.13}}, {"line": "Ga 2p of atom 68", "is": "a metal with a share of the trapped electrons", "neighbours": "O at 1.93, 1.94, 2.02 and 2.04 Å; nearest metal In at 2.80 Å", "from_the_defect_Å": 3.29, "in_the_perfect_film": "O at 1.88, 1.89, 1.92, 1.97 and 2.10 Å; nearest metal Ga at 3.16 Å", "moved_from_there_Å": 0.23, "s_electrons_gained_in_r²SCAN": 0.07, "initial-state_shift_in_r²SCAN_eV": 0.03, "of_which_the_change_from_the_perfect_film_eV": -0.01, "shift_with_the_hole_eV": {"r²SCAN": -0.57, "LAK": -0.61, "HSE06": -0.6}}], "other_atoms_within_4_Å": {"columns": "the atom (and its neighbours), its distance from the defect in Å, its initial-state shift in r²SCAN, and the change in that from the perfect film, in eV", "rows": ["O 81 (In3) 1.90 -0.14 0.11", "Ga 60 (5 O) 2.52 -0.24 -0.40", "O 112 (In3) 2.76 -0.47 -0.35", "In 14 (6 O, was 5 O) 2.80 -0.10 -0.01", "O 116 (In2Ga2) 2.88 0.17 -0.31", "O 142 (In3, was In3Ga) 2.92 -0.41 -0.78", "In 0 (6 O) 2.99 -0.08 0.01", "O 138 (InGa2) 3.05 -0.15 -0.41", "In 27 (5 O) 3.10 -0.31 -0.25", "O 129 (In2Ga2) 3.50 -0.38 -0.26", "In 21 (5 O) 3.50 -0.17 -0.10", "O 144 (In3Ga) 3.52 0.45 0.11", "O 163 (In3Ga, was In2Ga) 3.56 0.17 0.12", "In 28 (7 O, was 6 O) 3.66 -0.13 -0.02", "O 149 (In4) 3.66 0.38 -0.02", "O 113 (In2Ga) 3.69 -0.52 -0.35", "O 95 (In2Ga, was In3Ga) 3.94 -0.18 -0.07"]}, "initial-state_shifts_in_r²SCAN_of_the_cell's_107_O_other_than_a_hydroxyl's": {"mean_change_from_the_perfect_film_of_the_11_within_4_Å_eV": -0.2, "greatest_eV": {"here": 0.75, "at_the_same_sites_in_the_perfect_film": 0.94}, "number_over_+0.8_eV": {"here": 0, "at_the_same_sites_in_the_perfect_film": 5}}, "rough_addition_to_the_shifts_beside_the_defect_if_it_were_alone,_with_no_background_or_free_carriers,_as_a_point_charge_in_the_film's_calculated_static_permittivity_eV": -0.17, "mean_seconds_for_one_hole_on_16_vCPUs,_with_the_last_two_starting_from_r²SCAN's_orbitals": {"the start in PBEsol": 307, "r²SCAN": 457, "LAK": 746, "HSE06": 2956}, "run_times": ["r²SCAN ground state, with core levels and field gradients, in VASP, 2 runs (180 to 181 atoms): 672 to 858 s each on 16 vCPUs (AMD EPYC).", "single points with a core hole in r²SCAN, then LAK, then HSE06, in VASP, 3 runs (181 atoms): 3,618 to 5,347 s each on 16 vCPUs (AMD EPYC, Intel Xeon).", "LAK ground state, with core levels and field gradients, in VASP (181 atoms): 774 s on 16 vCPUs (Intel Xeon).", "HSE06 ground state, with core levels and field gradients, in VASP (181 atoms): 2,713 s on 16 vCPUs (AMD EPYC)."]}